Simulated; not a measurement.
{"fragment": "CH3CCHC(CH2)O", "formula": "C5H6O", "face": "θ-CuAl₂(101)", "about": "Part of a network of reactions for the thermal atomic layer deposition of CuAl2 on itself. The slab was cut from the crystal at rev-vdW-DF2's lattice (a = 6.044, c = 4.870 Å), and is 6.3 Å thick, with its lowest 42% of atoms held and Al and Cu outermost. In rev-vdW-DF2 its surface energy is 20% above that of the lowest face that was tried, (001), at chemical potentials midway between those of the film's equilibria with its two neighbouring solids. In rev-vdW-DF2's tests of this slab with Cl, CO and an adatom, a finer k-mesh than the energies' moved an energy of adsorption by up to 0.03 eV (2.5%), a wider cell (where the site was the same) by 0.01 eV (1.1%), and more held layers by 0.11 eV (10.4%), where the percentages are of those energies' mean size. By rev-vdW-DF2's static energies this ending would take up more Al even at the film's Al-poor limit, so a lone fragment here binds to a face that would probably be partly covered. The film is taken to be this form of the crystal, though it may grow in another, or be amorphous.", "method": "Plane-wave PAW DFT. rev-vdW-DF2 made the structures and vibrations, from starts that learned potentials proposed, and r²SCAN+rVV10, optB88-vdW and RPBE are single points on those structures. optB88-vdW is close kin to rev-vdW-DF2, so their agreement shows little, and RPBE has no dispersion, so it binds large fragments too weakly. A star marks what is adsorbed. Each fragment is alone in its cell on a clean face, where a film that grows is crowded and rough. Energies are electronic, with no zero-point energy unless they say so. The slab is Al48Cu24, with its lowest 30 atoms held, in a cell of 1.41 nm² by 22.5 Å, with a dipole correction. Its k-mesh is 2×2 shifted for structures and 3×3 shifted for energies, which are extrapolated from a Gaussian smearing of 0.2 eV. Each energy had a search for lower electronic states. rev-vdW-DF2's also tested for a magnet, and the other methods have spin only where it found one. Free molecules and solids were relaxed in rev-vdW-DF2 too, in cells and meshes of their own, and each method has one cutoff for them and the slab. Atoms count as bonded within 1.22 times the sum of their covalent radii plus 0.1 Å, and hollows of different stacking aren't told apart. Wavenumbers are with the slab held still, so by the reduced mass the stretch of a bond to one of its atoms is too low, by up to about half where that atom is much the lighter.", "search": "The learned potential PET-MAD relaxed 112 starts, which were made by docking it at random sites. It then tried 96 changes to the lowest. Another learned potential relaxed 144 more starts. DFT relaxed 5 of the proposed structures.", "known_errors": ["Against 9 binding energies of H, O and small molecules on Ru, Rh and Ir, derived from measurements, the mean absolute error was 0.33 eV (29% of the mean size) in rev-vdW-DF2, 0.49 (43%) in r²SCAN+rVV10, 0.33 (29%) in optB88-vdW and 0.29 (25%) in RPBE. In rev-vdW-DF2, all of them were too strong. RPBE's error is mostly that of NH₃ and two alkanes, which it binds too weakly or not at all. In rev-vdW-DF2, 7 differences between them of over 0.2 eV (0.61 on average) were 25% off, and 100% had the right sign. So rev-vdW-DF2 missed our pass mark (0.2 eV and 25%, with differences under 50% off and 85% right in sign). Trends between faces are barely tested. No measured case had a halogen, a precursor or a large ligand, or was on Mo or a compound.", "A random 75 early fragments were searched again, about three times as hard and from another seed. In rev-vdW-DF2 that found a state over 0.1 eV lower (3% of a mean formation energy) in 6 of them, by at most 0.8 eV. The larger ones among them had had about 50 to 65 starts on PET-MAD, where later ones have 112."], "formation_energy_eV": {"reaction": "5 CH4(g) + H2O(g) → CH3CCHC(CH2)O* + 8 H2(g)", "rev-vdW-DF2": 4.47, "r²SCAN+rVV10": 5.05, "optB88-vdW": 4.31, "RPBE": 6.39, "range": "2.08 eV, 41% of their mean size (0.74 eV without RPBE)", "signs": "agree"}, "in_rev-vdW-DF2": {"bonded": "C to 1 Al; O to 2 Al; C to 1 Cu; C to 1 Al and 1 Cu", "bonds_to_the_slab_Å": {"C1–Al(s)": [2.16], "O5–Al(s)": [1.94, 1.99], "C6–Cu(s)": [2.24], "C8–Al(s)": [1.99], "C8–Cu(s)": [2.18]}, "own_bonds_Å": {"C1–C4": 1.42, "C4–O5": 1.36, "C4–C6": 1.43, "C6–C8": 1.42, "C8–C9": 1.51}, "bader_charge_e": -2.09, "bader_charges_e": {"C1": -0.47, "C4": 0.51, "O5": -1.45, "C6": -0.11, "C8": -0.72, "C9": 0.02}, "work_function_eV": {"clean": 4.6, "with_it": 4.14}, "d_band_centre_of_the_bonded_atoms_when_clean_eV": -3.3, "largest_move_of_a_slab_atom_Å": 0.52, "wavenumbers_cm-1": "111 146 162 212 216 223 242 286 357 387 460 494 583 643 698 829 892 904 955 977 1017 1080 1188 1251 1290 1351 1379 1417 1430 1442 2891 2943 2966 2985 3023 3067", "poses_and_their_eV_above_it_on_the_structures_mesh": [["C to 1 Al; O to 2 Al; C to 1 Cu; C to 1 Al and 1 Cu", 0.0], ["O to 2 Al; C to 1 Al", 0.27]], "structure_Å": "C1 0.00 0.00 1.86; H2 0.42 -0.82 2.44; H3 -0.95 0.37 2.27; C4 0.93 1.03 1.53; O5 0.49 2.15 0.92; C6 2.33 1.04 1.81; H7 2.72 0.26 2.47; C8 3.10 2.19 1.50; C9 4.31 2.49 2.34; H10 3.98 2.97 3.28; H11 5.01 3.20 1.86; H12 4.88 1.58 2.61; Al(s) -0.85 -0.77 0.02; Al(s) -0.71 2.44 -0.57; Al(s) 1.98 3.33 0.31; Cu(s) 3.35 0.81 -0.18"}, "run_times": ["a search for a fragment's poses with the learned potential PET-MAD (84 atoms): 969 s on 16 vCPUs (Intel Xeon).", "relaxations with a learned potential, and not DFT (84 atoms): 39 s on one shared H100.", "rev-vdW-DF2 relaxation of a slab, 6 runs (72 to 84 atoms): 53 to 336 s each on 16 vCPUs (AMD EPYC, Intel Xeon).", "rev-vdW-DF2 single point on a slab, with a search for lower electronic states, 3 runs (72 to 84 atoms): 18 to 336 s each on 16 vCPUs (AMD EPYC, Intel Xeon).", "r²SCAN+rVV10 single point on a slab, with a search for lower electronic states, 2 runs (72 to 84 atoms): 152 to 256 s each on 16 vCPUs (Intel Xeon).", "optB88-vdW single point on a slab, with a search for lower electronic states, 2 runs (72 to 84 atoms): 28 to 58 s each on 16 vCPUs (AMD EPYC).", "RPBE single point on a slab, with a search for lower electronic states, 2 runs (72 to 84 atoms): 21 to 47 s each on 16 vCPUs (AMD EPYC).", "rev-vdW-DF2 force constants of an adsorbate by finite differences in the DFT code, 2 runs (84 atoms): 440 to 679 s each on 16 vCPUs (AMD EPYC)."]}